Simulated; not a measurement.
{"formula": "Li2AgAsS4", "space_group": "I-42m", "property": "refractive index and optical absorption", "method": {"name": "r²SCAN by independent particles, moved to HSE06's gap, without excitons, local fields, phonons or spin–orbit coupling", "program": "dft", "known_error": "In our tests on 54 crystals with direct gaps over 1.2 eV, it missed the refractive index measured below the gap by 3% on average, while Abbe numbers were about a quarter too high, and absorption near the edge was often only half the measured."}, "notes": ["Local fields, which are strong in a molecule or a molecular ion, would lower the index most along its bonds, and can halve the birefringence.", "The onsets share the error of HSE06's gap. In our tests on 80 compounds of Cu or Ag, HSE06 missed the measured gap by 0.35 eV on average, and was usually too narrow.", "Coordinates of k are in the reciprocal axes of the conventional cell.", "The remaining notes are on the crystal's structure and ground state.", "r²SCAN puts Cu's and Ag's filled d levels too high, so such a compound's gap is typically 0.6 to 1.1 eV too narrow, and can close."], "caution": "Some of these results are doubtful; see the notes after them.", "values": {"refractive_index_at_long_wavelengths": 2.29, "electronic_permittivity": 5.25, "refractive_index_at_589_nm": 2.45, "refractive_index_at_589_nm_by_polarisation": {"across c": 2.48, "along c": 2.37}, "birefringence_at_long_wavelengths": 0.081, "birefringence_at_589_nm": 0.11, "abbe_number": null, "onset_of_direct_absorption_at_1_per_μm_eV": 2.96, "onset_above_band_gap_eV": 0.41, "onset_of_direct_absorption_at_10_per_μm_eV": 3.06, "direct_absorption_at_589_nm_per_μm": 0, "efficiency_of_an_ideal_solar_cell_0.5_μm_thick_by_direct_absorption_percent": 4.2}, "structure": {"cell": {"a": 5.655, "c": 10.421}, "sites": [["Li", "4d", 0, 0.5, 0.25], ["Ag", "2a", 0, 0, 0], ["As", "2b", 0, 0, 0.5], ["S", "8i", 0.2202, 0.2202, 0.3761]], "relaxed_in": "r²SCAN", "starting_structure": "a calculated one from the Alexandria database"}, "ground_state": {"method": "r²SCAN", "program": "dft", "energy_above_hull_meV_per_atom": 0, "magnetic_order": "none"}, "notes_on_the_results": {"notes": ["Every transition is moved up by 0.81 eV, which makes the least direct gap 2.96 eV, as in HSE06. The band gap in HSE06 is 2.55 eV, and without phonons nothing is absorbed between the two.", "The transition across r²SCAN's least direct gap, at a point near k = (0.55, 0.45, 0), is weak: its Kane energy 2|p|²/m is 0.23 eV, as a mean over polarisations (0.00 across c and 0.68 along c). The first transition at that point whose mean Kane energy is 1 eV or more lies 0.19 eV higher. But absorption is strong just above that gap, so the transition across the least direct gap doesn't describe the edge.", "The polarisations' onsets lie close together: their spread, from where one reaches 1 per μm to where all do, is 0.03 eV.", "Up to 10 eV, the mean ε₂, smoothed by 0.1 eV, has peaks of 4.1 at 3.3 eV, 5.1 at 5.2 eV, 6.5 at 5.9 eV and 8.5 at 8.0 eV.", "The mean index rises by 0.1627 from 656 to 486 nm, for an Abbe number of 8.9, which doesn't count, since with phonons the crystal would absorb some of that light across its indirect gap.", "Sunlight (AM1.5G) offers 5.6 mA/cm² above the band gap of 2.55 eV, of which a film 500 nm thick on a mirror, with no reflection at its front, absorbs 2.1 by direct transitions. With only the radiative loss of a perfect absorber with that gap, a film's efficiency would be 4.2%. With so indirect a gap a real film also absorbs with a phonon's help, as silicon does, and could be far more efficient."]}, "run_times": {"this_property": ["HSE06 single point with band energies (8 atoms, 75 k-points, bands at 7 k-points): 21 s on 16 vCPUs (Intel Xeon).", "r²SCAN single point with independent-particle optics (8 atoms, 5×5×5 k-mesh, 65 bands, k·p interpolation between the k-points): 18 s on 4 vCPUs (AMD EPYC).", "r²SCAN single point with independent-particle optics (8 atoms, 5×5×5 k-mesh, 1 k-point for the optics, 14 empty bands): 8 s on 4 vCPUs (AMD EPYC).", "Together these used 7.3 vCPU-minutes."]}}